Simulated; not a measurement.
{"formula": "SrNbF6", "space_group": "C2", "property": "band gap and magnetic moments under pressure", "method": {"name": "r²SCAN, from cells of slightly less and more volume with the shape and atoms relaxed, at 0 K", "program": "dft", "known_error": "In our tests of r²SCAN on nine mostly stiff crystals without moments, the gap's dE/d ln V was on average 1.0 eV from the measured one and its dE/dP 7 meV per GPa, though a soft crystal's error per GPa can be many times that, and those tests say nothing of a magnet's slopes."}, "notes": ["The remaining notes are on the crystal's structure and ground state.", "r²SCAN can choose the wrong magnetic order, or give one to a crystal that really has none."], "caution": "Some of these results are doubtful; see the notes after them.", "values": {"gap_slope_with_pressure_meV_per_GPa": 61.4, "gap_slope_with_log_volume_eV": -0.68, "least_direct_gap_slope_with_log_volume_eV": -0.74, "log_moment_slope_with_log_volume": 0.06, "hydrostatic_bulk_modulus_GPa": 11.1}, "structure": {"cell": {"a": 4.993, "b": 10.192, "c": 5.372, "beta": 91.53}, "sites": [["Sr", "2a", 0, 0, 0], ["Nb", "2b", 0, 0.6788, 0.5], ["F", "4c", 0.1165, 0.8212, 0.2769], ["F", "4c", 0.1237, 0.5368, 0.2714], ["F", "4c", 0.1756, 0.1671, 0.2839]], "relaxed_in": "r²SCAN", "starting_structure": "a calculated one from the Alexandria database"}, "ground_state": {"method": "r²SCAN", "program": "dft", "energy_above_hull_meV_per_atom": 66, "band_gap_eV": 0.93, "magnetic_order": "antiferromagnetic", "kind_of_order_is_decided_in_this_method": false}, "notes_on_the_results": {"notes": ["With 2% less and more volume (steps of 0.02 in ln V), and the shape and atoms relaxed, in the same magnetic order, the pressure changes by +0.21 and −0.24 GPa, which is a bulk modulus of 11.1 GPa. Each 1% of volume changes a by 1.22%, b by −0.19% and c by −0.05%, and the angles too.", "The r²SCAN gap changes by +15 meV when squeezed and by −13 meV when stretched, so dE/d ln V is −0.68 eV and dE/dP is 61.4 meV per GPa.", "The least direct gap changes by +16 meV when squeezed and by −13 meV when stretched, so its dE/d ln V is −0.74 eV and its dE/dP is 66.8 meV per GPa.", "The integral of the spin density's size, which is 0.13 μB per atom, changes by −0.14% when squeezed and by +0.10% when stretched, so d ln m/d ln V is 0.06.", "Its elastic constants didn't settle whether the structure is mechanically stable, and these results are for it with its symmetry kept.", "A slope of under 1 eV in the volume is within the method's error, so even its sign is unsure.", "The remaining notes are on the crystal's structure and ground state.", "The crystal's relaxation began in space group P312 with 8 atoms in the primitive cell, and didn't keep that symmetry.", "The magnetic order is undecided, since the lowest states are too close to rank with confidence.", "The gap depends on the order: in r²SCAN and on the same k-points, another state, with a net moment of 1.0 μB per formula unit, has a gap that is 0.10 eV narrower.", "Without a U, the gap in r²SCAN of a compound with moments on an open d shell can be several times too narrow."]}, "run_times": {"this_property": ["r²SCAN relaxation in a fixed cell, 7 runs (32 atoms, 72 k-points, spin-polarised): from 79 s (2 steps) to 3.8 min (6 steps) on 16 vCPUs (Intel Xeon), summing to 17 min.", "r²SCAN single point with band energies, 3 runs (32 atoms, 72 k-points, spin-polarised): from 42 s (bands at 53 k-points) to 1.9 min (bands at 32 k-points) on 16 vCPUs, summing to 4.1 min.", "Together these used 5.8 vCPU-hours."]}}